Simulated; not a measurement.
{"formula": "TiGe2O6", "space_group": "C2/c", "property": "point defect", "of": {"defect": "O vacancy", "site_is_one_of": [["O", "8f", 0.1075, 0.0681, 0.6252], ["O", "8f", 0.1346, 0.4768, 0.9442], ["O", "8f", 0.1418, 0.23, 0.2448]]}, "method": {"name": "DD-RSH-CAM supercell at one k-point, with the atoms held where r²SCAN left them after a search in PBEsol, and corrected for its size", "program": "Our DFT code for the hybrid's energies, with VASP 6.6.1 for the search and the defect's orbitals, our DFT code for the band gap and the permittivities, and pydefect 0.10.1 for the correction", "known_error": "Seven anion vacancies' levels were 0.2 eV from measured ones on average. Those checks against measurement, and any on this hybrid's levels in the notes, took its energies from VASP, and weren't repeated with our DFT code's, which are used here."}, "notes": ["Charges from +2 to −2 were calculated, in a supercell of 72 atoms whose images lie 10.0 Å apart. There, at one mean-value k-point, away from Γ, VASP relaxed 15 defect structures with PBEsol, and then, with r²SCAN, the best at each charge that the defect held. A relaxation stops, often at its first step in the second functional, once it is predicted to gain under 4 meV more in the first or 8 meV in the second, and that gain is counted. One that runs out of steps may have up to 50 meV left. The size correction (after Kumagai and Oba) uses a static permittivity of 9.3 to 13.0 by axis.", "Only the nearest neighbours are listed, so longer bonds may be left out.", "The remaining notes are on the crystal's structure and ground state.", "In a wide-gap oxide of Ti, V, Nb, Ta, Mo or W, the gap in r²SCAN is typically 0 to 15% below the measured edge of absorption, by our tests."], "caution": "Some of these results are doubtful; see the notes after them.", "values": {"host_band_gap_eV": 7.14, "stable_charges": [2, 0, -1], "transition_levels": [{"charges": "+2/0", "above_valence_band_eV": 4.63, "below_conduction_band_eV": 2.51}, {"charges": "0/-1", "above_valence_band_eV": 4.66, "below_conduction_band_eV": 2.48}]}, "structure": {"cell": {"a": 9.968, "b": 8.89, "c": 5.554, "beta": 109.84}, "sites": [["Ti", "4e", 0, 0.1019, 0.25], ["Ge", "8f", 0.2049, 0.4139, 0.2571], ["O", "8f", 0.1075, 0.0681, 0.6252], ["O", "8f", 0.1346, 0.4768, 0.9442], ["O", "8f", 0.1418, 0.23, 0.2448]], "relaxed_in": "r²SCAN", "starting_structure": "a calculated one from the Alexandria database"}, "ground_state": {"method": "r²SCAN", "program": "our DFT code", "energy_above_hull_meV_per_atom": 51, "magnetic_order": "none"}, "notes_on_the_results": {"notes": ["VASP then ran DD-RSH-CAM on four of the defect's structures and on the perfect cell, with the atoms held. Those are the states that were stable in r²SCAN or might become so, and the hybrid hasn't tested any other charge. The valence-band top is the perfect cell's highest level, moved by r²SCAN's step from its k-point to the true top, and the gap of 7.1 eV is DD-RSH-CAM's by our DFT code. DD-RSH-CAM's share of exact exchange falls from 100% at short range to 27% at long range, which is the inverse of the crystal's electronic permittivity, and is half way between at 0.4 Å. Where a band edge is made of d levels whose shell isn't full, DD-RSH-CAM's gap can be far too wide: by 1 to 3 eV in the monoxides from MnO to NiO (Liu et al., 2020, J. Phys.: Condens. Matter 32, 015502). In our tests it is 0.7 eV too wide in TiO₂, whose shell is empty, and in LiCoO₂, whose cobalt has no moment, it is 6.5 eV where HSE06 gives 4.2. Our DFT code then ran each of VASP's DD-RSH-CAM supercells again, with its own PAW files, starting from VASP's spins, and sought no other spin. The hybrid's energies and forces, the potentials for its size corrections and the perfect cell's levels are all our DFT code's. VASP's runs give only the shapes and heights of the defect's orbitals, which decide whether a state counts, and the atoms' shares of the spin.", "As the Fermi level rises through the gap, the defect's charge goes from +2 to 0, then −1. (+2/0) lies 4.63 eV above the valence-band top and 2.51 eV below the conduction-band bottom. It takes more than one electron at once (negative U), and there the charge +1 lies 0.82 eV higher. (0/−1) lies 4.66 eV above the valence-band top and 2.48 eV below the conduction-band bottom.", "Counting from the valence-band top, the study from r²SCAN's energies, in HSE06's gap of 5.1 eV, has (+2/0) at 3.16 eV; (0/−1) at 4.24 eV. That puts (+2/0) 1.97 eV and (0/−1) 0.88 eV below HSE06's conduction-band bottom.", "At a charge of +2, one Ge atom nearby moves 1.1 Å away from the site, and then has 4 O at 1.71 to 1.85 Å. At a charge of 0, its nearest Ge (at first 1.74 Å away) moves about 0.5 Å inwards, and its nearest Ti (at first 1.82 Å away) moves about 0.05 Å outwards. At a charge of −1, with one unpaired electron and 94% of the atoms' spin on one Ti, its nearest Ge (at first 1.74 Å away) moves about 0.5 Å inwards, and its nearest Ti (at first 1.82 Å away) moves about 0.05 Å outwards.", "At a charge of −1, DD-RSH-CAM leaves a force of 1.4 eV/Å, net of any in the perfect cell, on an atom, so that state might gain up to some tenths of an eV by relaxing.", "At a charge of 0 at least one starting structure didn't settle, or rearranged the whole cell, and is left out. It didn't settle on every site, so a lower one may have been missed."]}, "run_times": {"this_property": ["Our DFT code, r²SCAN DFPT permittivity and Born charges with their ground state (18 atoms, 36 k-points, further k-points of its own for the field's response): 14 s on 16 vCPUs (AMD EPYC).", "Our DFT code, RPA@r²SCAN dielectric matrix at one q-point with its ground state (18 atoms, 2 k-points, 966 empty bands, 150 eV screening cutoff): 19 s on 16 vCPUs (AMD EPYC).", "Our DFT code, DD-RSH-CAM single point (18 atoms, 30 k-points): 43 s on 16 vCPUs (AMD EPYC).", "Our DFT code, DD-RSH-CAM's screened stand-in single point with band energies (18 atoms, 30 k-points, bands at 3 k-points): 77 s on 16 vCPUs (AMD EPYC).", "Our DFT code, r²SCAN single point (18 atoms, 36 k-points): 8 s on 4 vCPUs (AMD EPYC).", "Our DFT code, HSE06 single point with band energies (18 atoms, 30 k-points, bands at 3 k-points): 69 s on 16 vCPUs (AMD EPYC).", "Our DFT code, r²SCAN single point with band energies (18 atoms, 90 k-points, bands at 4 k-points): 14 s on 4 vCPUs (AMD EPYC).", "Our DFT code, r²SCAN DFPT Γ-point phonons, permittivity and Born charges with their ground state (18 atoms, 36 k-points, further k-points of its own for the field's response): 34 s on 16 vCPUs (AMD EPYC).", "pydefect, finite-size charge corrections, 20 runs: 2 to 3 s each on 4 vCPUs (AMD EPYC), summing to 52 s.", "Our DFT code, DD-RSH-CAM single point of a supercell, 5 runs (1 k-point): from 2.7 min (71 atoms) to 11 min (71 atoms, spin-polarised) on 4 vCPUs (Intel Xeon), summing to 26 min.", "Its runs, timed or not, include those on the perfect crystal, and the semilocal search for the defect's structures."]}}